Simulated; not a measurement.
{"formula": "La5Sn3", "space_group": "P6_3/mcm", "property": "a calculation that gave no result", "of": {"calculation": "magnetocrystalline anisotropy", "settings": {"functional": "r2SCAN", "self-consistent": false}}, "method": {"name": "magnetocrystalline anisotropy, for the crystal as relaxed in r²SCAN", "program": "dft"}, "notes": ["The remaining notes are on the crystal's structure and ground state.", "r²SCAN can give a metal moments that are too large, or that the real one lacks, and can choose the wrong order."], "structure": {"cell": {"a": 9.624, "c": 6.936}, "sites": [["La", "4d", "1/3", "2/3", 0], ["La", "6g", 0.2619, 0, 0.25], ["Sn", "6g", 0.6167, 0, 0.25]], "relaxed_in": "r²SCAN", "starting_structure": "a calculated one from the Materials Project"}, "ground_state": {"method": "r²SCAN", "program": "dft", "energy_above_hull_meV_per_atom": 0, "magnetic_order": "ferromagnetic"}, "notes_on_the_results": {"notes": ["The anisotropy is not settled, since the spins' response to spin–orbit coupling could not be solved."]}, "run_times": {"this_calculation": ["r²SCAN single point with force-theorem magnetic anisotropy, stopped by an error (16 atoms, 96 k-points, spin-polarised): 98 s on 16 vCPUs (AMD EPYC)."]}}